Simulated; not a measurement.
{"formula": "VO2", "space_group": "C2/m", "property": "refractive index and optical absorption", "method": {"name": "r²SCAN+U by independent particles, moved to HSE06's gap, without excitons, local fields, phonons or spin–orbit coupling", "program": "dft", "known_error": "We have no test on magnets, and in our tests on 54 other crystals with direct gaps over 1.2 eV, it missed the refractive index measured below the gap by 3% on average."}, "notes": ["HSE06 can hold up moments and open a false gap in a compound that is really a metal, as many with one d electron or a mixed valence are.", "The onsets share the error of HSE06's gap. In our tests on seven magnetic oxides of Ti or V, HSE06's gap was 0.9 to 2.2 eV wider than the measured one.", "Coordinates of k are in the reciprocal axes of the conventional cell.", "The remaining notes are on the crystal's structure and ground state.", "A crystal with this formula and space group has been made, but this one began from another, predicted structure, and needn't have the same arrangement of atoms.", "r²SCAN+U can choose the wrong magnetic order, or give one to a crystal that really has none.", "A U can give moments to a compound with one d electron that really has none, as it does the metal SrVO₃, and VO₂, whose ions really pair."], "caution": "Some of these results are doubtful; see the notes after them.", "values": {"refractive_index_at_long_wavelengths": 2.45, "electronic_permittivity": 6.02, "refractive_index_at_589_nm": 2.68, "refractive_index_at_589_nm_by_polarisation": {"at 12° from a": 2.39, "along b": 2.55, "at 32° from c": 3.05}, "birefringence_at_long_wavelengths": 0.496, "birefringence_at_589_nm": 0.668, "abbe_number": null, "onset_of_direct_absorption_at_1_per_μm_eV": 2.71, "onset_above_band_gap_eV": 0.7, "onset_of_direct_absorption_at_10_per_μm_eV": 2.82, "direct_absorption_at_589_nm_per_μm": 0, "efficiency_of_an_ideal_solar_cell_0.5_μm_thick_by_direct_absorption_percent": 6.4}, "measured": ["Measured on VO2 (P21/c): electronic permittivity 9.7.", "Measured on VO2 (P21/c): electronic permittivity 12 (295 K, infrared micro-transmission).", "Measured on VO2 (P21/c): refractive index 2.51 (at 630 nm).", "Measured on VO2 (P21/c): refractive index 2.76 (at 3400 nm).", "Measured on VO2 (P21/c): refractive index 2.59."], "structure": {"cell": {"a": 10.151, "b": 3.831, "c": 3.633, "beta": 109.94}, "sites": [["V", "4i", 0.1346, 0, 0.3434], ["O", "4i", 0.0869, 0, 0.8354], ["O", "4i", 0.3286, 0, 0.5717]], "relaxed_in": "r²SCAN+U (U = 1 eV on V)", "starting_structure": "a calculated one from the Alexandria database"}, "ground_state": {"method": "r²SCAN+U", "program": "dft", "energy_above_hull_meV_per_atom": 18, "magnetic_order": "ferromagnetic"}, "notes_on_the_results": {"notes": ["Every transition is moved up by 1.53 eV, which makes the least direct gap 2.61 eV, as in HSE06. The band gap in HSE06 is 2.01 eV, and without phonons nothing is absorbed between the two.", "The transition across r²SCAN+U's least direct gap, at a point near k = (0.69, 0, −0.36), is weak: its Kane energy 2|p|²/m is 0.03 eV, as a mean over polarisations. No transition at that point up to 3.0 eV higher has a mean Kane energy of 1 eV.", "Some polarisation reaches 1 per μm at 2.67 eV, and at 2.81 eV all of them do, a spread of 0.14 eV. The first polarisation lies along b and the last at 6° from a, 90° apart.", "Up to 10 eV, the mean ε₂, smoothed, has peaks of 6.5 at 3.0 eV, 6.7 at 5.5 eV, 6.7 at 7.8 eV and 5.9 at 9.3 eV.", "The mean index rises by 0.3264 from 656 to 486 nm, for an Abbe number of 5.2, which doesn't count, since the crystal absorbs at or near those wavelengths.", "Sunlight (AM1.5G) offers 14.3 mA/cm² above the band gap of 2.01 eV, of which a film 500 nm thick on a mirror, with no reflection at its front, absorbs 4.1 by direct transitions. With only the radiative loss of a perfect absorber with that gap, a film's efficiency would be 6.4%. With so indirect a gap a real film also absorbs with a phonon's help, as silicon does, and could be far more efficient. That is as uncertain as the absorption near the edge.", "The shift exceeds the gap that it corrects, so the strength of the absorption near the edge is uncertain. Where that absorption is strong, the index is uncertain too, even at long wavelengths. In a magnet one shift for all transitions is crude, and those within an ion's own shell, which colour many such crystals, are missing.", "The remaining notes are on the crystal's structure and ground state.", "The crystal lies 18 meV per atom above another structure of this formula, one from our own calculations in space group P2_1/c.", "Another structure of this formula, a measured one (COD 3000344) in space group P2_1/c, lies 9 meV per atom below the crystal.", "The gap depends on the magnetic order: on the k-points of the final runs in r²SCAN+U, an order with opposed spins at +10.1 meV per V has a gap about 0.5 eV wider than the given order's."]}, "run_times": {"this_property": ["HSE06 single point with band energies (6 atoms, 108 k-points, bands at 12 k-points, spin-polarised): 16 s on 16 vCPUs (AMD EPYC).", "r²SCAN+U single point with independent-particle optics, 2 runs (6 atoms, 576 k-points, spin-polarised): 47 s (1 k-point for the optics, 19 empty bands) and 11 min (27 empty bands) on 4 vCPUs (AMD EPYC).", "Together these used 51 vCPU-minutes."]}}